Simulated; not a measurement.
{"formula": "K2Sn(NH2)6", "space_group": "R-3", "property": "Mössbauer parameters", "of": {"nucleus": "119Sn"}, "method": {"name": "r²SCAN", "program": "dft", "known_error": "In our tests its isomer shifts missed 27 measured ones by 0.12 mm/s on average, and its splittings were typically a quarter off, and too large for tin(II)."}, "notes": ["The parameters are for atoms at rest. Velocities are for the γ ray of 23.87 keV. The splitting has the sign of eQVzz, for the excited level's tabulated quadrupole moment Q of −132 mb (Stone, IAEA, INDC(NDS)-0833, 2021).", "The isomer shift is against CaSnO₃ or SnO₂, from the density at the nucleus by a straight line that is fitted to the measured shifts of 27 sites. How well it ranks similar crystals hasn't been tested.", "Spin–orbit coupling is left out, which can move the gradients at and beside Sn. In our tests it moved some heavy elements' by next to nothing, and Bi's in Bi₂Se₃ by over half.", "The remaining notes are on the crystal's structure and ground state.", "The gap in r²SCAN is typically 20 to 30% too narrow, by our tests."], "structure": {"cell": {"a": 6.317, "c": 20.026}, "sites": [["K", "6c", 0, 0, 0.178], ["Sn", "3a", 0, 0, 0], ["N", "18f", 0.003, 0.2795, 0.0657], ["H", "18f", 0.0421, 0.7636, 0.2957], ["H", "18f", 0.0692, 0.5534, 0.2584]], "relaxed_in": "r²SCAN", "starting_structure": "a calculated one from the Materials Project"}, "values": {"sites": {"Sn": {"isomer_shift_mm_per_s": 0.46, "quadrupole_splitting_mm_per_s": -0.12, "Vzz_1e21_V_per_m2": 1.47, "asymmetry": 0, "Vzz_axis": "along c"}}}, "ground_state": {"method": "r²SCAN", "program": "dft", "energy_above_hull_meV_per_atom": 0, "magnetic_order": "none"}, "notes_on_the_results": {"notes": ["By Löwdin's projections, Sn's valence shell holds 0.93 s and 1.63 p electrons, of which the p orbital along the axis of Vzz holds 0.56 electrons, and the two across it 0.53 each on average. These counts move charge from anions to cations, so they compare only between sites with like neighbours, and to about 0.03 electron. In our tests an imbalance of under 0.2 electron followed the gradient poorly. In a few test crystals an s electron was worth about +3.6 mm/s of shift, and a p electron −0.4."]}, "run_times": {"this_property": ["r²SCAN single point with electric field gradients (21 atoms, 196 k-points): 5 s on 16 vCPUs (AMD EPYC).", "r²SCAN single point (21 atoms, 196 k-points): 8 s on 16 vCPUs (AMD EPYC).", "Together these used 3.5 vCPU-minutes."]}}